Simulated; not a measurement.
{"formula": "Ba2RhCu", "space_group": "P6_3/mmc", "property": "electric field gradients and quadrupole couplings", "method": {"name": "r²SCAN+rVV10", "program": "dft", "known_error": "In our tests on 74 crystals, 83 quadrupole couplings of various elements lay typically 10% from the measured ones, and within 25% four times in five, though small ones can be far off."}, "notes": ["The gradients are for atoms at rest. Vzz is the tensor's principal value of largest size. A coupling is the size of eQVzz/h, for the isotope's tabulated quadrupole moment Q (Stone, IAEA, INDC(NDS)-0833, 2021)."], "caution": "Some of these results are doubtful; see the notes after them.", "structure": {"cell": {"a": 4.369, "c": 16.724}, "sites": [["Ba", "4f", "1/3", "2/3", 0.6289], ["Rh", "2b", 0, 0, 0.25], ["Cu", "2c", "1/3", "2/3", 0.25]], "relaxed_in": "r²SCAN+rVV10", "starting_structure": "a calculated one from the Open Quantum Materials Database"}, "values": {"sites": {"Ba": {"Vzz_1e21_V_per_m2": -5.91, "asymmetry": 0.0, "isotope": "137Ba", "quadrupole_coupling_size_MHz": 33.7, "highest_NQR_line_MHz": 16.9}, "Rh": {"Vzz_1e21_V_per_m2": 6.37, "asymmetry": 0.0}, "Cu": {"Vzz_1e21_V_per_m2": 5.65, "asymmetry": 0.0, "Vzz_axis": "along c", "isotope": "63Cu", "quadrupole_coupling_size_MHz": 30.0, "highest_NQR_line_MHz": 15.0}}}, "ground_state": {"method": "r²SCAN+rVV10", "program": "dft", "energy_above_hull_meV_per_atom": 0, "magnetic_order": "none"}, "notes_on_the_results": {"notes": ["By Löwdin's projections, Cu's d orbitals hold 9.72 electrons, and dxy + dx²−y² − (dxz + dyz)/2 − dz² is −0.03, with z along the axis of Vzz. These counts move charge from anions to cations, so they compare only between sites with like neighbours, and to about 0.03 electron. A positive imbalance makes Vzz more positive, but uneven p orbitals, which aren't counted, often outweigh it.", "At Ba and Rh, a coarser mesh of k-points may change the gradient by up to a quarter, or by 0.04 × 10²¹ V/m² where it is small."]}, "run_times": {"this_property": ["r²SCAN+rVV10 single point with electric field gradients, 2 runs (8 atoms): 13 s (900 k-points) and 17 s (1,805 k-points) on 16 vCPUs (AMD EPYC).", "r²SCAN+rVV10 single point (8 atoms, 363 k-points): 29 s on 4 vCPUs (AMD EPYC).", "Together these used 9.9 vCPU-minutes."]}}